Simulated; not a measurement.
{"formula": "Cu13Ge2", "space_group": "P-1", "property": "Bader charges", "method": {"name": "r²SCAN, with Bader's analysis of the density", "program": "our DFT code", "known_error": "In our tests on over 100 crystals, our DFT code's and VASP's mean charges of an element differed by 0.01 e in the median, and by about 0.3 e at most, in perchlorates, where our DFT code's match a calculation with all the electrons."}, "notes": ["A Bader charge is not an oxidation state: in a salt it's usually smaller, and in an alloy it also counts how the atoms share the space.", "Our own script averages the atoms' charges, and gives any maximum of the density on a bond between two like atoms of a non-metal or metalloid to those atoms.", "Electrons between the atoms, as in an electride, count as an atom's unless the density has a maximum there."], "values": {"mean_charges_e": {"Cu": 0.01, "Ge": -0.07}, "mean_basin_volumes_Å3": {"Cu": 11.6, "Ge": 14.5}}, "structure": {"cell": {"a": 4.434, "b": 6.298, "c": 6.829, "alpha": 71.27, "beta": 83.5, "gamma": 89.06}, "sites": [["Cu", "1a", 0, 0, 0], ["Cu", "2i", 0.1384, 0.2662, 0.2004], ["Cu", "2i", 0.203, 0.4043, 0.8094], ["Cu", "2i", 0.2704, 0.5319, 0.3963], ["Cu", "2i", 0.3341, 0.6651, 0.998], ["Cu", "2i", 0.3906, 0.8, 0.5994], ["Cu", "2i", 0.4644, 0.9332, 0.1942], ["Ge", "2i", 0.0781, 0.1456, 0.6093]], "relaxed_in": "r²SCAN", "starting_structure": "a calculated one from the Alexandria database"}, "ground_state": {"method": "r²SCAN", "program": "our DFT code", "energy_above_hull_meV_per_atom": 23, "magnetic_order": "none"}, "run_times": {"this_property": ["Our DFT code, r²SCAN single point with Bader charges (15 atoms, 528 k-points): 64 s on 16 vCPUs (AMD EPYC)."]}}